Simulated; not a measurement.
{"fragment": "Al(CH3)2Cl", "formula": "AlC2H6Cl", "face": "NiAl(100)", "about": "Part of a network of reactions for the thermal atomic layer deposition of NiAl on itself. The slab was cut from the crystal at rev-vdW-DF2's lattice (a = 2.881 Å), and is 8.6 Å thick, with its lowest 57% of atoms held and Al outermost. In rev-vdW-DF2 its surface energy is 26% above that of the lowest face that was tried, (110), at chemical potentials midway between those of the film's equilibria with its two neighbouring solids. In rev-vdW-DF2's tests of this slab with Cl, CO and an adatom, a finer k-mesh than the energies' moved an energy of adsorption by up to 0.02 eV (1.4%), a wider cell (where the site was the same) by 0.007 eV (0.4%), and more held layers by 0.03 eV (1.9%), where the percentages are of those energies' mean size.", "method": "Plane-wave PAW DFT. rev-vdW-DF2 made the structures and vibrations, from starts that learned potentials proposed, and r²SCAN+rVV10, optB88-vdW and RPBE are single points on those structures. optB88-vdW is close kin to rev-vdW-DF2, so their agreement shows little, and RPBE has no dispersion, so it binds large fragments too weakly. A star marks what is adsorbed. Each fragment is alone in its cell on a clean face, where a film that grows is crowded and rough. Energies are electronic, with no zero-point energy unless they say so. The slab is Al48Ni36, with its lowest 48 atoms held, in a cell of 1.00 nm² by 27.5 Å, with a dipole correction. Its k-mesh is 2×2 shifted for structures and 3×3 shifted for energies, which are extrapolated from a Gaussian smearing of 0.2 eV. Each energy had a search for lower electronic states. rev-vdW-DF2's also tested for a magnet, and the other methods have spin only where it found one. Free molecules and solids were relaxed in rev-vdW-DF2 too, in cells and meshes of their own, and each method has one cutoff for them and the slab. Atoms count as bonded within 1.22 times the sum of their covalent radii plus 0.1 Å, and hollows of different stacking aren't told apart. Wavenumbers are with the slab held still, so by the reduced mass the stretch of a bond to one of its atoms is too low, by up to about half where that atom is much the lighter.", "search": "The learned potential PET-MAD relaxed 112 starts, which were made by bringing the free molecule down onto the face, and as that could put its centre on the slab, 48 more that were docked. It then tried 64 changes to the lowest. Another learned potential relaxed 144 more starts. DFT relaxed 5 of the proposed structures.", "known_errors": ["Against 9 binding energies of H, O and small molecules on Ru, Rh and Ir, derived from measurements, the mean absolute error was 0.33 eV (29% of the mean size) in rev-vdW-DF2, 0.49 (43%) in r²SCAN+rVV10, 0.33 (29%) in optB88-vdW and 0.29 (25%) in RPBE. In rev-vdW-DF2, all of them were too strong. RPBE's error is mostly that of NH₃ and two alkanes, which it binds too weakly or not at all. In rev-vdW-DF2, 7 differences between them of over 0.2 eV (0.61 on average) were 25% off, and 100% had the right sign. So rev-vdW-DF2 missed our pass mark (0.2 eV and 25%, with differences under 50% off and 85% right in sign). Trends between faces are barely tested. No measured case had a halogen, a precursor or a large ligand, or was on Mo or a compound.", "In all 26 whole reactions that were checked against tabulated enthalpies (of metal halides, carbonyls and RuO₄), all four methods put the way from the gaseous precursor to the film too far uphill, by a mean 1.6 to 1.9 eV a molecule (47% to 57% of the mean size). Their spread doesn't show this error, and how it's shared among the steps is unknown.", "A random 75 early fragments were searched again, about three times as hard and from another seed. In rev-vdW-DF2 that found a state over 0.1 eV lower (3% of a mean formation energy) in 6 of them, by at most 0.8 eV. The larger ones among them had had about 50 to 65 starts on PET-MAD, where later ones have 112."], "first_starts_that_became_something_else_on_PET-MAD": {"Al(CH3)Cl* + CH3*": 16}, "adsorption_energy_eV": {"reaction": "Al(CH3)2Cl(g) → Al(CH3)2Cl*", "rev-vdW-DF2": -1.97, "r²SCAN+rVV10": -2.16, "optB88-vdW": -2.01, "RPBE": -1.07, "range": "1.09 eV, 60% of their mean size (0.19 eV without RPBE)", "signs": "agree"}, "formation_energy_eV": {"reaction": "Al(solid) + 2 CH4(g) + HCl(g) → Al(CH3)2Cl* + 1.5 H2(g)", "rev-vdW-DF2": -1.83, "r²SCAN+rVV10": -1.93, "optB88-vdW": -2.08, "RPBE": -0.82, "range": "1.26 eV, 76% of their mean size (0.25 eV without RPBE)", "signs": "agree"}, "desorption": {"about": "Whole, by detailed balance with an ideal gas, assuming that every collision sticks with no barrier, on 15 sites a nm². It may react sooner. The adsorbate's atoms vibrate harmonically on a rigid slab, with imaginary modes and those under 50 cm⁻¹ raised to that, which understates the entropy of what is loosely bound.", "°C": [200, 300, 400], "rev-vdW-DF2_zero_point_change_on_adsorbing_eV": 0.0, "free_energy_of_adsorption_at_10_Pa_eV": {"rev-vdW-DF2": [-0.61, -0.34, -0.06], "r²SCAN+rVV10": [-0.8, -0.52, -0.25], "optB88-vdW": [-0.65, -0.37, -0.1], "RPBE": [0.29, 0.56, 0.83]}, "log10_rate_constant_per_s": {"rev-vdW-DF2": [-2.6, 0.9, 3.4], "r²SCAN+rVV10": [-4.6, -0.7, 2.0], "optB88-vdW": [-3.0, 0.6, 3.1], "RPBE": [7.0, 8.8, 10.1], "range": [11.6, 9.5, 8.1], "range_without_RPBE": [2.0, 1.6, 1.4]}}, "in_rev-vdW-DF2": {"bonded": "Al to 2 Al; C to 1 Al; Cl to 1 Al", "bonds_to_the_slab_Å": {"Al1–Al(s)": [2.51, 3.04], "C2–Al(s)": [2.11], "Cl10–Al(s)": [2.36]}, "own_bonds_Å": {"Al1–C2": 2.29, "Al1–C6": 1.96, "Al1–Cl10": 2.4}, "bader_charge_e": -1.3, "bader_charges_e": {"Al1": 1.14, "C2": -0.9, "C6": -0.71, "Cl10": -0.89}, "work_function_eV": {"clean": 4.22, "with_it": 4.07}, "largest_move_of_a_slab_atom_Å": 0.21, "wavenumbers_cm-1": "56 69 84 103 119 121 148 190 228 229 258 275 364 458 615 625 652 654 1179 1197 1371 1383 1398 1404 2851 2884 2929 2975 3005 3010", "poses_and_their_eV_above_it_on_the_structures_mesh": [["Al to 2 Al; C to 1 Al; Cl to 1 Al", 0.0], ["Al to 1 Al; Cl to 1 Al", 0.19], ["Al to 4 Al and 1 Ni; C to 1 Al (×2); Cl to 1 Al", 0.52], ["Al to 4 Al; C to 1 Al (×2)", 0.53]], "structure_Å": "Al1 0.00 0.00 2.35; C2 1.10 2.01 2.27; H3 1.70 1.35 2.93; H4 0.28 2.46 2.86; H5 1.81 2.84 2.11; C6 -0.64 0.04 4.21; H7 -1.09 -0.92 4.48; H8 -1.41 0.82 4.34; H9 0.17 0.25 4.93; Cl10 1.76 -1.62 2.38; Al(s) 0.90 1.90 0.17; Al(s) -0.76 -0.40 0.00; Al(s) 1.73 -1.94 0.04"}, "run_times": ["a search for a fragment's poses with the learned potential PET-MAD (94 atoms): 1,781 s on 16 vCPUs (Intel Xeon).", "relaxations with a learned potential, and not DFT (94 atoms): 11 s on one shared H100.", "rev-vdW-DF2 relaxation of a slab, 6 runs (84 to 94 atoms): 53 to 351 s each on 16 vCPUs (AMD EPYC, Intel Xeon).", "rev-vdW-DF2 single point on a slab, with a search for lower electronic states, 3 runs (84 to 94 atoms): 37 to 256 s each on 16 vCPUs (AMD EPYC, Intel Xeon).", "r²SCAN+rVV10 single point on a slab, with a search for lower electronic states, 2 runs (84 to 94 atoms): 130 to 219 s each on 16 vCPUs (AMD EPYC, Intel Xeon).", "optB88-vdW single point on a slab, with a search for lower electronic states, 2 runs (84 to 94 atoms): 73 to 166 s each on 16 vCPUs (Intel Xeon).", "RPBE single point on a slab, with a search for lower electronic states, 2 runs (84 to 94 atoms): 44 to 54 s each on 16 vCPUs (Intel Xeon).", "rev-vdW-DF2 force constants of an adsorbate by finite differences in the DFT code, 2 runs (94 atoms): 531 to 698 s each on 16 vCPUs (AMD EPYC, Intel Xeon)."]}